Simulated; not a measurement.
{"material": "Mg", "structure_type": "space group I4/mmm", "space_group": "I4/mmm (139)", "method": "Plane-wave PAW DFT, on a perfect, fully ordered crystal. r²SCAN, PBEsol and RPBE each relaxed it at 0 K within its space group, and searched its primitive cell for a lower electronic or magnetic state. Each keeps its own lattice. The main method is r²SCAN, whose lattice and moments any further method takes, with no such search. Spin–orbit coupling is left out unless it's named. Each film or square line is a flawless single crystal at 295 K, with the bulk's bands, and with walls that are assumed to scatter every electron diffusely. Grain boundaries, liners, surface states and confinement are left out, so the narrowest widths only show that model's limit. It's solved in the relaxation-time approximation, in which each state takes the transport time of the nearest patch of the Fermi surface in the bulk's full Boltzmann solution for scattering by phonons. A mean is over 192 evenly spread orientations, as for long grains in series.", "lab_check": "This model passed its lab check on elemental metals' films. With diffuse faces the main method differed from 16 measured rises in resistivity of thin single-crystal films, of 6 elemental metals and nearly all from one laboratory, by 39% on average (12 too low), where our limit for passing is 50%, and gave about half of the one magnet's. It differed from 12 less certain values by a factor of 1.5 on average. An earlier study of this model missed a stricter limit on more films. Lines are unchecked. No compound has a firm check.", "conventional_cell_by_method": {"r²SCAN": {"a_A": 3.179, "c_A": 4.498, "relaxed_into_the_space_group": "Fm-3m (225)"}, "PBEsol": {"a_A": 3.6, "c_A": 3.4706}, "RPBE": {"a_A": 3.6777, "c_A": 3.5011}}, "primitive_cell_in_r²SCAN": {"vectors_A": [[-1.5895, 1.5895, 2.249], [1.5895, -1.5895, 2.249], [1.5895, 1.5895, -2.249]], "fractional_sites": [["Mg", 0.0, 0.0, 0.0]]}, "doubts": ["Some of these results are doubtful; see the notes after them."], "largest_difference_from_a_fuller_solution_on_the_Cartesian_axes_at_5_to_20_nm_percent": {"r²SCAN": 3.4}, "widths_nm": [2, 3, 4, 5, 7, 10, 15, 20, 30, 50], "mean_resistivity_uohm_cm": {"r²SCAN": {"bulk": 3.29, "film": [18.4, 14.1, 11.7, 10.3, 8.49, 7.07, 5.88, 5.24, 4.58, 4.04], "line": [42.1, 29.4, 23.0, 19.1, 14.7, 11.3, 8.6, 7.25, 5.88, 4.79]}}, "least_and_most_of_the_orientations_tried_in_r²SCAN_uohm_cm": {"film": {"5 nm": [9.56, 11.1], "10 nm": [6.72, 7.46], "20 nm": [5.03, 5.44]}, "line": {"5 nm": [17.8, 21.2], "10 nm": [10.8, 12.2], "20 nm": [6.99, 7.65]}}, "by_top_face_in_r²SCAN_uohm_cm": {"(001), with the current along [100]": {"film": {"5 nm": 9.99, "10 nm": 7.11, "20 nm": 5.33}, "line": {"5 nm": 18.9, "10 nm": 11.1, "20 nm": 7.15}}, "(001), with the current at right angles to [100]": {"film": {"5 nm": 9.99, "10 nm": 7.11, "20 nm": 5.33}, "line": {"5 nm": 18.9, "10 nm": 11.1, "20 nm": 7.16}}, "(100), with the current along [001]": {"film": {"5 nm": 10.9, "10 nm": 7.38, "20 nm": 5.39}, "line": {"5 nm": 21.2, "10 nm": 12.2, "20 nm": 7.65}}, "(100), with the current at right angles to [001]": {"film": {"5 nm": 9.73, "10 nm": 6.72, "20 nm": 5.03}, "line": {"5 nm": 18.9, "10 nm": 11.1, "20 nm": 7.15}}, "(110), with the current along [1-11]": {"film": {"5 nm": 10.1, "10 nm": 7.15, "20 nm": 5.36}, "line": {"5 nm": 19.0, "10 nm": 11.2, "20 nm": 7.18}}, "(110), with the current at right angles to [1-11]": {"film": {"5 nm": 10.1, "10 nm": 7.15, "20 nm": 5.36}, "line": {"5 nm": 19.0, "10 nm": 11.2, "20 nm": 7.18}}, "(101), with the current along [11-1]": {"film": {"5 nm": 10.6, "10 nm": 7.12, "20 nm": 5.21}, "line": {"5 nm": 19.1, "10 nm": 11.3, "20 nm": 7.22}}, "(101), with the current at right angles to [11-1]": {"film": {"5 nm": 10.6, "10 nm": 7.1, "20 nm": 5.2}, "line": {"5 nm": 19.0, "10 nm": 11.2, "20 nm": 7.18}}, "(111), with the current along [10-1]": {"film": {"5 nm": 10.2, "10 nm": 7.01, "20 nm": 5.21}, "line": {"5 nm": 19.0, "10 nm": 11.2, "20 nm": 7.17}}, "(111), with the current at right angles to [10-1]": {"film": {"5 nm": 10.9, "10 nm": 7.35, "20 nm": 5.37}, "line": {"5 nm": 19.1, "10 nm": 11.3, "20 nm": 7.3}}}, "no_result": {"PBEsol": "Its harmonic phonons have imaginary modes, of up to 7.1i meV, beside which the resistivity has no converged value. With any such modes left out, the bulk's mean came to 5.25 µΩ cm at 295 K, which may be far off.", "RPBE": "Its harmonic phonons have imaginary modes, of up to 7.9i meV, beside which the resistivity has no converged value. With any such modes left out, the bulk's mean came to 5.42 µΩ cm at 295 K, which may be far off."}, "mean_resistivity_of_a_10_nm_line": {"over_copper's_in_the_same_functional": {"r²SCAN": 1.39}}, "mean_resistivity_of_a_5_nm_line": {"over_copper's_in_the_same_functional": {"r²SCAN": 1.32}}, "notes_on_the_results": {"doubts": ["In r²SCAN it relaxed from that space group into Fm-3m (225).", "In PBEsol its c axis is 23% shorter than in r²SCAN, so those two methods describe unlike structures, and the main one's needn't be the real one.", "In RPBE its c axis is 22% shorter than in r²SCAN, so those two methods describe unlike structures, and the main one's needn't be the real one.", "Its lattice has imaginary harmonic phonons at 295 K in PBEsol and RPBE, of up to 7.9i meV. Whether the real crystal keeps this structure wasn't calculated."]}, "run_times": ["r²SCAN relaxation of the crystal, with a search for lower electronic states, in the DFT code (1 atoms): 179 s on 32 vCPUs (AMD EPYC 9755).", "PBEsol relaxation of the crystal, with a search for lower electronic states, in the DFT code (1 atoms): 265 s on 32 vCPUs (Intel Xeon).", "RPBE relaxation of the crystal, with a search for lower electronic states, in the DFT code (1 atoms): 100 s on 32 vCPUs (AMD EPYC 9755).", "r²SCAN phonons and phonon-limited resistivity, in the DFT code (1 atoms): 191 s on 32 vCPUs (Intel Xeon).", "PBEsol phonons and phonon-limited resistivity, in the DFT code (1 atoms): 136 s on 32 vCPUs (Intel Xeon).", "RPBE phonons and phonon-limited resistivity, in the DFT code (1 atoms): 506 s on 32 vCPUs (Intel Xeon)."]}